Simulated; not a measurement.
{"formula": "C22H13ClN2", "space_group": "P-1", "property": "orbital make-up of the electronic states", "method": {"name": "r²SCAN+rVV10, with Löwdin's projections of the states", "program": "our DFT code", "known_error": "In our tests on 61 crystals, our DFT code and VASP agreed within 0.05 eV on a centre and 1 point on a share nine times in ten, but another choice of orbitals often changes a share by 10 to 60% of itself, and typically moves a centre by 0.1 eV, or by 0.3 for an early metal's d and 0.7 for a metal's p."}, "notes": ["Our DFT code projects the states on free atoms' orbitals, made orthogonal by Löwdin's method, and our own script averages over energy, so counts and shares are approximate.", "A shell's centre is the mean energy of the middle 80% of its filled states, over all its element's atoms, and its marks are the means around their 10% and 90% points. Its count includes its share of the bonds, so a formally empty shell has one too.", "What a shell has below the lowest energy that is counted, as in the 2s bands of N, O and F, is left out, so its count can be short.", "Energies are from the valence-band top, and states are counted down to −12 eV. A shell may have gaps between its marks, so its centre is a mean and needn't be a level. Weight in a distant band can pull a mark far out, and the centre too.", "The shares of the highest filled and the lowest empty state are means over any states that are degenerate with them. Those within 0.3 eV can differ, since a flatter band nearby can outweigh that state.", "The rest of the states lies in shells that aren't named, such as most elements' outer s, or in no orbital, as between the atoms.", "The remaining notes are on the crystal's structure and ground state.", "In a crystal of molecules, the gap in r²SCAN+rVV10 was typically 35 to 45% narrower than by G₀W₀ in our tests."], "structure": {"cell": {"a": 8.771, "b": 9.695, "c": 10.744, "alpha": 71.72, "beta": 81.68, "gamma": 63.86}, "sites": [["C", "2i", 0.0097, 0.2158, 0.3643], ["C", "2i", 0.0158, 0.5848, 0.1375], ["C", "2i", 0.0191, 0.8206, 0.166], ["C", "2i", 0.037, 0.0607, 0.7675], ["C", "2i", 0.0551, 0.2878, 0.8085], ["C", "2i", 0.071, 0.9644, 0.7066], ["C", "2i", 0.1038, 0.8574, 0.6318], ["C", "2i", 0.1589, 0.5645, 0.057], ["C", "2i", 0.1604, 0.8021, 0.0812], ["C", "2i", 0.1702, 0.6467, 0.4947], ["C", "2i", 0.1747, 0.1721, 0.2946], ["C", "2i", 0.1947, 0.1559, 0.1677], ["C", "2i", 0.2173, 0.53, 0.4275], ["C", "2i", 0.2294, 0.6748, 0.027], ["C", "2i", 0.271, 0.7327, 0.4805], ["C", "2i", 0.3159, 0.1493, 0.3582], ["C", "2i", 0.3527, 0.1183, 0.106], ["C", "2i", 0.3547, 0.5057, 0.344], ["C", "2i", 0.4074, 0.7116, 0.3901], ["C", "2i", 0.4449, 0.6005, 0.3239], ["C", "2i", 0.4742, 0.1092, 0.2974], ["C", "2i", 0.4928, 0.0937, 0.1709], ["H", "2i", 0.0381, 0.5016, 0.8392], ["H", "2i", 0.0862, 0.1771, 0.1156], ["H", "2i", 0.1636, 0.2742, 0.7427], ["H", "2i", 0.1419, 0.4627, 0.4402], ["H", "2i", 0.2161, 0.4611, 0.0192], ["H", "2i", 0.2173, 0.8858, 0.063], ["H", "2i", 0.3001, 0.1613, 0.4568], ["H", "2i", 0.3398, 0.66, 0.9631], ["H", "2i", 0.3652, 0.1113, 0.006], ["H", "2i", 0.3924, 0.4172, 0.2911], ["H", "2i", 0.3835, 0.9365, 0.8766], ["H", "2i", 0.4179, 0.9079, 0.6516], ["H", "2i", 0.4786, 0.7827, 0.3757], ["N", "2i", 0.0277, 0.6794, 0.5696], ["N", "2i", 0.2382, 0.8342, 0.5527], ["Cl", "2i", 0.3902, 0.4263, 0.7902]], "relaxed_in": "r²SCAN+rVV10", "starting_structure": "a measured one from the Crystallography Open Database"}, "values": {"filled_shells": {"C 2p": {"electrons_per_atom": 2.8, "centre_eV": -4.8, "lower_mark_eV": -9.5, "upper_mark_eV": -1.0}, "H 1s": {"electrons_per_atom": 0.7, "centre_eV": -5.81, "lower_mark_eV": -9.8, "upper_mark_eV": -3.2}, "N 2p": {"electrons_per_atom": 3.5, "centre_eV": -3.76, "lower_mark_eV": -9.0, "upper_mark_eV": -0.6}, "Cl 3p": {"electrons_per_atom": 5.1, "centre_eV": -3.47, "lower_mark_eV": -6.9, "upper_mark_eV": -1.8}}, "shares_within_0.3_eV_of_the_valence_band_top_percent": {"C 2p": 93, "N 2p": 5, "Cl 3p": 1, "the rest": 1}, "shares_within_0.3_eV_of_the_conduction_band_bottom_percent": {"C 2p": 64, "N 2p": 33, "Cl 3p": 1, "the rest": 3}, "shares_of_the_highest_filled_state_percent": {"C 2p": 95, "N 2p": 4, "Cl 3p": 1, "the rest": 1}, "shares_of_the_lowest_empty_state_percent": {"C 2p": 66, "N 2p": 30, "the rest": 3}}, "ground_state": {"method": "r²SCAN+rVV10", "program": "our DFT code", "energy_above_hull_meV_per_atom": 288, "magnetic_order": "none"}, "notes_on_the_results": {"notes": ["The remaining notes are on the crystal's structure and ground state.", "Its volume ends 6% smaller than in the measured structure from which it began. The calculation leaves out thermal and zero-point expansion."]}, "run_times": {"this_property": ["Our DFT code, r²SCAN+rVV10 single point with density of states (76 atoms, 36 k-points, 294-point k-mesh for the density of states): 2.9 min on 16 vCPUs (AMD EPYC)."]}}